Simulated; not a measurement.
{"formula": "K2TlRh3F12", "space_group": "R-3m", "property": "refractive index and optical absorption", "method": {"name": "r²SCAN by independent particles, moved to HSE06's gap, without excitons, local fields, phonons or spin–orbit coupling", "program": "dft"}, "notes": ["If this gap lies between the filled and the empty d levels of Rh, excitations within that shell can absorb light far below it.", "The onsets share the error of HSE06's gap. In our tests on 13 compounds of Ru, Rh or Os without moments, to which it gave under 2.3 eV, HSE06's gap was always wider than the measured one, by 0.35 eV on average.", "In our tests on five halides of Tl or Pb, HSE06's gap with the coupling was 0.4 to 1.0 eV narrower than the measured one.", "The remaining notes are on the crystal's structure and ground state.", "In our tests on compounds of Rh, Ir, Pd, Pt or Au with oxygen or a halogen, the gap in r²SCAN was typically 30 to 50% narrower than HSE06's, which may itself be too wide."], "caution": "Some of these results are doubtful; see the notes after them.", "structure": {"cell": {"a": 7.325, "c": 18.51}, "sites": [["K", "6c", 0, 0, 0.3735], ["Tl", "3a", 0, 0, 0], ["Rh", "9d", 0.5, 0, 0.5], ["F", "18h", 0.1367, 0.8633, 0.1449], ["F", "18h", 0.1366, 0.8634, 0.7295]], "relaxed_in": "r²SCAN", "starting_structure": "a calculated one from the Alexandria database"}, "values": {"refractive_index_at_long_wavelengths": 1.73, "electronic_permittivity": 3.01, "refractive_index_at_589_nm": 1.79, "refractive_index_at_589_nm_by_polarisation": {"across c": 1.83, "along c": 1.72}, "birefringence_at_long_wavelengths": 0.061, "birefringence_at_589_nm": 0.11, "abbe_number": 13, "onset_of_direct_absorption_at_1_per_μm_eV": 2.97, "onset_above_band_gap_eV": 0.15, "onset_of_direct_absorption_at_10_per_μm_eV": 3.7, "direct_absorption_at_589_nm_per_μm": 0, "efficiency_of_an_ideal_solar_cell_0.5_μm_thick_by_direct_absorption_percent": 4.7}, "ground_state": {"method": "r²SCAN", "program": "dft", "energy_above_hull_meV_per_atom": 30, "magnetic_order": "none"}, "notes_on_the_results": {"notes": ["The shift to HSE06's gap, of 1.53 eV, is probably set by d or f levels. It would then be false for the other transitions, and this spectrum far from the real one.", "Every transition is moved up by 1.53 eV, which makes the least direct gap 2.90 eV, as in HSE06. The band gap in HSE06 is 2.83 eV, and without phonons nothing is absorbed between the two.", "The transition across r²SCAN's least direct gap, at Γ, is forbidden or nearly so: its Kane energy 2|p|²/m is under 0.01 eV. No transition at that point up to 3.0 eV higher has a mean Kane energy of 1 eV.", "Some polarisation reaches 1 per μm at 2.95 eV, and at 4.21 eV all of them do, a spread of 1.26 eV. By axis, it is first reached at 2.95 eV across c and 4.21 eV along c.", "Up to 10 eV, the mean ε₂, smoothed by 0.1 eV, has 5 peaks, of which the lowest in energy and the most prominent are 2.0 at 4.0 eV, 1.6 at 4.4 eV, 5.8 at 8.2 eV and 3.6 at 8.9 eV.", "Sunlight (AM1.5G) offers 2.9 mA/cm² above the band gap of 2.83 eV, of which a film 500 nm thick on a mirror, with no reflection at its front, absorbs 2.0 by direct transitions. With only the radiative loss of a perfect absorber with that gap, a film's efficiency would be 4.7%. That is as uncertain as the absorption near the edge.", "The shift exceeds the gap that it corrects, so the strength of the absorption near the edge is uncertain. If p, d or f levels of Tl form a band edge, spin–orbit coupling mixes them, which can brighten a weak or forbidden transition, though not one that parity forbids, and can shrink the spread between polarisations.", "Spin–orbit coupling, which is left out, narrows the least direct gap by 0.07 eV, and may move the onsets by as much."], "on_the_method": {"known_error": "In our test on pyrite, in which so large a shift was set by d levels, this method put the edge of absorption over 1 eV too high."}}, "run_times": {"this_property": ["HSE06 single point (18 atoms, 4×4×4 k-mesh): 35 s on 16 vCPUs (Intel Xeon).", "r²SCAN single point with independent-particle optics (18 atoms, 4×4×4 k-mesh, 158 bands, k·p interpolation between the k-points): 59 s on 4 vCPUs (Intel Xeon).", "r²SCAN single point with independent-particle optics (18 atoms, 4×4×4 k-mesh, 1 k-point for the optics, 40 empty bands): 21 s on 4 vCPUs (Intel Xeon).", "Together these used 15 vCPU-minutes."]}}